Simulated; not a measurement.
{"formula": "MgZnSe2", "space_group": "R3m", "property": "point defect", "of": {"defect": "Zn on Mg's site"}, "method": {"name": "HSE06 supercell at one k-point, with the atoms held where r²SCAN+rVV10 left them after a search in PBEsol, and corrected for its size", "program": "VASP 6.6.1, with our DFT code for the band gap and the permittivities, and pydefect 0.10.1 for the correction"}, "notes": ["Charges from +2 to −2 were calculated, in a supercell of 48 atoms whose images lie 10.8 Å apart. There, at one mean-value k-point, away from Γ, VASP relaxed 16 defect structures with PBEsol, and then, with r²SCAN+rVV10, the best at each charge that the defect held. A relaxation stops, often at its first step in the second functional, once it is predicted to gain under 4 meV more in the first or 8 meV in the second, and that gain is counted. One that runs out of steps may have up to 50 meV left. The size correction (after Kumagai and Oba) uses a static permittivity of 7.7 to 8.2 by axis.", "VASP then ran HSE06 on one of the defect's structures and on the perfect cell, with the atoms held. Those are the states that were stable in r²SCAN or might become so, and the hybrid hasn't tested any other charge. The valence-band top is the perfect cell's highest level, moved by r²SCAN's step from its k-point to the true top, and the gap of 2.8 eV is HSE06's by our DFT code.", "An electron that might trap itself beside it wasn't sought. Only the nearest neighbours are listed, so longer bonds may be left out.", "The remaining notes are on the crystal's structure and ground state.", "The gap in r²SCAN+rVV10 is typically 20 to 30% too narrow, by our tests."], "caution": "Some of these results are doubtful; see the notes after them.", "structure": {"cell": {"a": 4.084, "c": 20.106}, "sites": [["Mg", "3a", 0, 0, 0], ["Zn", "3a", 0, 0, 0.5001], ["Se", "3a", 0, 0, 0.1279], ["Se", "3a", 0, 0, 0.6216]], "relaxed_in": "r²SCAN+rVV10", "starting_structure": "a calculated one from the Alexandria database"}, "values": {"host_band_gap_eV": 2.77, "stable_charges": [0], "transition_levels": []}, "ground_state": {"method": "r²SCAN+rVV10", "program": "our DFT code", "energy_above_hull_meV_per_atom": 32, "magnetic_order": "none"}, "notes_on_the_results": {"notes": ["The defect is neutral at every Fermi level, with no level found in the gap. No positive state was found to be stable in the gap. No negative state was found to be stable in the gap.", "Counting from the valence-band top, the study from r²SCAN+rVV10's energies, in the same gap, has no level in the gap.", "At a charge of 0, it has 4 Se at 2.43 to 2.47 Å, where Mg had 4 Se at 2.53 to 2.57 Å.", "HSE06 often makes so wide a gap too narrow, by a few tenths of an eV or, in the widest, by over 2 eV, so levels may lie further from one edge or both than is given, and one just inside the true gap may be missed.", "The remaining notes are on the crystal's structure and ground state.", "Another structure of this formula, one from Alexandria in space group Pna2_1, lies 8 meV per atom below the crystal."], "on_the_method": {"known_error": "This sort of defect wasn't checked systematically, but donors' levels deeper than 0.1 eV were 0.3 eV from measured ones on average, and anion vacancies' 0.5 eV."}}, "run_times": {"this_property": ["Our DFT code, r²SCAN single point, 2 runs (4 atoms): 5 s (108 k-points) and 8 s (500 k-points) on 4 vCPUs (AMD EPYC).", "Our DFT code, r²SCAN single point with band energies, 2 runs (4 atoms, 108 k-points): 4 s (bands at 3 k-points) and 6 s (bands at 68 k-points) on 4 vCPUs (AMD EPYC).", "Our DFT code, HSE06 single point (4 atoms, 108 k-points): 12 s on 16 vCPUs (AMD EPYC).", "Our DFT code, r²SCAN single point with band energies (4 atoms, 196 k-points, bands at 4 k-points): 4 s on 4 vCPUs (AMD EPYC).", "Our DFT code, r²SCAN DFPT Γ-point phonons, permittivity and Born charges with their ground state (4 atoms, 196 k-points, further k-points of its own for the field's response): 30 s on 4 vCPUs (AMD EPYC).", "pydefect, finite-size charge corrections, 16 runs: 2 to 3 s each on 4 vCPUs, summing to 42 s.", "Its runs, timed or not, include those on the perfect crystal, and the semilocal search for the defect's structures."]}}